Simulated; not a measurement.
{"formula": "RhCu6", "space_group": "R-3m", "property": "electric field gradients and quadrupole couplings", "method": {"name": "r²SCAN", "program": "dft", "known_error": "In our tests on 74 crystals, 83 quadrupole couplings of various elements lay typically 10% from the measured ones, and within 25% four times in five, though small ones can be far off."}, "notes": ["The gradients are for atoms at rest. Vzz is the tensor's principal value of largest size. A coupling is the size of eQVzz/h, for the isotope's tabulated quadrupole moment Q (Stone, IAEA, INDC(NDS)-0833, 2021). A site's number counts its element's sites in the structure's order."], "caution": "Some of these results are doubtful; see the notes after them.", "values": {"sites": {"Rh": {"Vzz_1e21_V_per_m2": -1.86, "asymmetry": 0.0}, "Cu1": {"Vzz_1e21_V_per_m2": -0.62, "asymmetry": 0.0, "Vzz_axis": "along c (along its bonds to Cu and Rh)", "isotope": "63Cu", "quadrupole_coupling_size_MHz": 3.3, "highest_NQR_line_MHz": 1.65}, "Cu2": {"Vzz_1e21_V_per_m2": 1.51, "asymmetry": 0.0, "Vzz_axis": "along c (towards a neighbouring Cu)", "isotope": "63Cu", "quadrupole_coupling_size_MHz": 8.01, "highest_NQR_line_MHz": 4.01}, "Cu3": {"Vzz_1e21_V_per_m2": 0.59, "asymmetry": 0.0, "Vzz_axis": "along c (towards a neighbouring Cu)", "isotope": "63Cu", "quadrupole_coupling_size_MHz": 3.13, "highest_NQR_line_MHz": 1.57}}}, "structure": {"cell": {"a": 4.064, "c": 17.449}, "sites": [["Rh", "3a", 0, 0, 0], ["Cu", "6c", 0, 0, 0.1441], ["Cu", "6c", 0, 0, 0.2815], ["Cu", "6c", 0, 0, 0.4269]], "relaxed_in": "r²SCAN", "starting_structure": "a calculated one from the Alexandria database"}, "ground_state": {"method": "r²SCAN", "program": "dft", "energy_above_hull_meV_per_atom": 38, "magnetic_order": "none"}, "notes_on_the_results": {"notes": ["By Löwdin's projections, Cu1's d orbitals hold 9.79 electrons, and dxy + dx²−y² − (dxz + dyz)/2 − dz² is +0.03, with z along the axis of Vzz; Cu2's d orbitals hold 9.76 electrons, and dxy + dx²−y² − (dxz + dyz)/2 − dz² is 0.00, with z along the axis of Vzz; Cu3's d orbitals hold 9.80 electrons, and dxy + dx²−y² − (dxz + dyz)/2 − dz² is −0.01, with z along the axis of Vzz. These counts move charge from anions to cations, so they compare only between sites with like neighbours, and to about 0.03 electron. A positive imbalance makes Vzz more positive, but uneven p orbitals, which aren't counted, often outweigh it.", "At Rh, a coarser mesh of k-points may change the gradient by up to a quarter, or by 0.04 × 10²¹ V/m² where it is small."]}, "run_times": {"this_property": ["r²SCAN single point with electric field gradients (7 atoms, 5,324 k-points): 19 s on 16 vCPUs (AMD EPYC).", "r²SCAN single point with electric field gradients (7 atoms, 2,560 k-points): 38 s on 4 vCPUs (AMD EPYC).", "r²SCAN single point (7 atoms, 1,323 k-points): 31 s on 4 vCPUs (AMD EPYC).", "Together these used 9.7 vCPU-minutes."]}}